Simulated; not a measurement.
{"formula": "AgFeSe2", "space_group": "I-42d", "property": "relaxed structure and ground state", "method": {"name": "optB86b-vdW", "program": "VASP 6.6.1", "in_general": "The crystal is relaxed with density functional theory in VASP, a plane-wave PAW code, using optB86b-vdW, a nonlocal van der Waals functional, with spin. DFT starts from a learned potential's guess (PET-MAD or PET-OMat) where that lies near the starting structure, and from the starting structure too where the guess goes far. A few collinear magnetic orders are tried wherever a moment survives, and the relaxation keeps the starting symmetry unless such an order lowers it. All this is at 0 K, for perfectly ordered crystals, without zero-point energy, spin–orbit coupling or a Hubbard U. VASP gives the energies, forces and stresses, and our own optimiser moves the atoms and the cell, with the stress corrected for the finite cutoff.", "caveats": ["This functional's exchange is a GGA's, which makes a magnetic insulator's gap far too narrow, or closes it. In our test rev-vdW-DF2 gave NiCl₂ 1.0 eV, where HSE06 gave 4.2.", "The ground state's runs didn't search the filling of the open d or f shell, so a state of lower energy, perhaps with a gap, may have been missed."]}, "notes": ["This functional's exchange is a GGA's, which makes a magnetic insulator's gap far too narrow, or closes it. In our test rev-vdW-DF2 gave NiCl₂ 1.0 eV, where HSE06 gave 4.2."], "values": {"volume_Å3_per_atom": 23.43, "density_g_per_cm3": 5.7, "band_gap_eV": 0.0, "magnetic_order": "antiferromagnetic", "net_spin_moment_μB_per_formula_unit": 0.0, "largest_atomic_spin_moment_μB": 3.03}, "structure": {"cell": {"a": 5.877, "c": 10.855}, "sites": [["Ag", "4a", 0, 0, 0], ["Fe", "4b", 0, 0, 0.5], ["Se", "8d", 0.2908, 0.25, 0.125]], "relaxed_in": "optB86b-vdW", "starting_structure": "a calculated one from the Alexandria database", "before_relaxation": {"space_group": "I-42d", "cell": {"a": 5.92, "c": 11.084}, "sites": [["Ag", "4a", 0, 0, 0], ["Fe", "4b", 0, 0, 0.5], ["Se", "8d", 0.2869, 0.25, 0.125]]}}, "notes_on_the_results": {"notes": ["Relaxed AgFeSe₂: space group I-42d, 8 atoms in the primitive cell, 23.43 Å³ per atom, 5.70 g/cm³", "Neighbours: Ag has 4 Se at 2.63 Å [AgSe₄ tetrahedron, angles 105 to 118°]. Fe has 4 Se at 2.35 Å [FeSe₄ tetrahedron]. Se has 2 Fe at 2.35 Å (117° apart) and 2 Ag at 2.63 Å. The shortest Ag–Ag distance is 4.00 Å, Ag–Fe 4.00 Å and Fe–Fe 4.00 Å.", "Elemental Fe couldn't be calculated in optB86b-vdW, so there is no formation energy.", "Magnetism: antiferromagnetic, with no net moment. Spins are opposed in all of the Fe–Fe pairs at 4.00 Å. The spins form alternating (001) layers, 2.7 Å apart. The moments within atomic spheres, whose radii are about 0.4 of each atom's shortest bond and so grow with it, are Fe ±3.03 μB.", "This is the lowest state found from 11 collinear starts. On the structure relaxed from parallel spins, rougher runs with fewer k-points give the states these energies in meV per Fe, by the share of Fe–Fe pairs that are opposed: this order (all at 3.99 Å and none at 5.89 Å), −422; 3/4 at 3.99 Å and half at 5.89 Å, −345; half at 3.99 Å and all at 5.89 Å, −237; half at 3.99 Å and none at 5.89 Å, −222; parallel, 0. With each relaxed and with the full k-points, this state lies 423 meV per Fe below parallel spins. The list leaves out further states, from −116 up.", "Band gap (optB86b-vdW): none, or under 0.05 eV, as the valence and conduction bands touch or nearly do. They are at most 0.03 eV apart, and the search goes no further. The density of states at the Fermi level, averaged over about 0.1 eV, is 0.05 per eV per atom."]}, "run_times": {"this_calculation": ["The learned potential PET-OMat, first guess at the structure, which DFT may not use (8 atoms): 9 s on 4 vCPUs (AMD EPYC).", "VASP, optB86b-vdW single point, 12 runs (8 atoms): from 55 s (75 k-points, spin-polarised, light settings) to 2.7 min (147 k-points, spin-polarised, light settings) on 16 vCPUs, summing to 19 min.", "VASP, optB86b-vdW single point, 4 runs (16 atoms, 64 k-points, spin-polarised, light settings): 2.8 to 5.8 min each on 32 vCPUs, summing to 16 min.", "The learned potential PET-OMat, finite-difference Hessian to precondition DFT's relaxation, 2 runs (8 atoms): 9 to 10 s each on 4 vCPUs (AMD EPYC).", "VASP, optB86b-vdW relaxation, 2 runs (8 atoms, spin-polarised, 5 steps): 6.0 min (75 k-points) and 14 min (5×5×5 k-mesh) on 16 vCPUs (AMD EPYC).", "VASP, optB86b-vdW single point with band energies (8 atoms, 5×5×5 k-mesh, bands at 433 k-points, spin-polarised): 15 min on 16 vCPUs (AMD EPYC).", "Together these used 23 vCPU-hours."]}}